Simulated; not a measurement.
{"formula": "PdTe2", "space_group": "C2/m", "property": "plasma frequency and Fermi velocity", "method": {"name": "r²SCAN+rVV10", "program": "The DFT code and BoltzTraP2 26.3.1", "known_error": "In our tests on 28 metals, its plasma frequencies missed the measured ones by 13% in the median and were mostly too high, most of all in the magnets Fe and FeSn, at 1.7 and 2.6 times the measured."}, "notes": ["BoltzTraP2 interpolated the bands from 5198 irreducible k-points. The sums over the Fermi surface are at 300 K, without spin–orbit coupling. The plasma frequency is Drude's, unscreened. All electrons are taken to have one mean free path λ, which isn't calculated. Correlations that make electrons heavier are left out."], "structure": {"cell": {"a": 20.728, "b": 4.081, "c": 5.35, "beta": 90.48}, "sites": [["Pd", "2a", 0, 0, 0], ["Pd", "4i", 0.3373, 0, 0.5123], ["Te", "4i", 0.1216, 0, 0.1986], ["Te", "4i", 0.2164, 0, 0.754], ["Te", "4i", 0.4565, 0, 0.2898]], "relaxed_in": "r²SCAN+rVV10", "starting_structure": "a calculated one from the Alexandria database"}, "values": {"plasma_frequency_eV": 3.83, "rms_fermi_velocity_1e5_m_per_s": 5.45, "resistivity_times_mean_free_path_1e-16_ohm_m2": 19.7, "lowest_plasma_frequency_eV": 3.14, "highest_plasma_frequency_eV": 4.46, "resistivity_times_mean_free_path_along_best_axis_1e-16_ohm_m2": 15.2, "resistivity_times_mean_free_path_along_worst_axis_1e-16_ohm_m2": 27.2}, "measured": ["Measured on Te2Pd (P-3m1): plasma energy 4.5 eV (roughly, in the basal plane, at a low temperature, from the optical conductivity's spectral weight, on a single crystal).", "Measured on PdTe2 (P-3m1): plasma energy 4.5 eV (in the basal plane, 10 K, infrared reflectivity)."], "ground_state": {"method": "r²SCAN+rVV10", "program": "dft", "energy_above_hull_meV_per_atom": 36, "magnetic_order": "none"}, "notes_on_the_results": {"notes": ["The plasma frequency is 4.46 eV at 29° from [10−1], 3.79 along b and 3.14 at 32° from [101], with a root mean square of 3.83. On their own k-mesh, these sums have 0.48 states per eV and atom at the Fermi level.", "The resistivity times λ is 15.2 × 10⁻¹⁶ Ω m² at 30° from [10−1], 20.2 along b and 27.2 at 31° from [101], with a harmonic mean of 19.7.", "The remaining notes are on the crystal's structure and ground state.", "The crystal lies 36 meV per atom above another structure of this formula, a measured one (COD 2004955) in space group P-3m1."]}, "run_times": {"this_property": ["r²SCAN+rVV10 single point with band energies, 13 runs (9 atoms, 200 k-points): from 12 s (bands at 112 k-points) to 49 s (bands at 1,299 k-points) on 16 vCPUs (AMD EPYC), summing to 6.8 min.", "BoltzTraP2, band interpolation and Boltzmann transport, 4 runs (9 atoms, 5 bands): from 4 s (112 irreducible k-points) to 21 s (1,908 irreducible k-points) on 4 vCPUs (AMD EPYC), summing to 37 s.", "BoltzTraP2, band interpolation and Boltzmann transport (9 atoms, 5 bands, 5,198 irreducible k-points): 61 s on 32 vCPUs (Intel Xeon).", "Together these used 2.4 vCPU-hours."]}}